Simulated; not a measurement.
{"formula": "BaCuSeF", "space_group": "P4/nmm", "property": "an insulator's band gap by Slater's half-occupation idea, a semilocal stand-in for GW", "method": {"name": "the DFT-1/2 method, starting from the crystal as relaxed in r²SCAN", "program": "VASP 6.6.1; Quantum ESPRESSO 7.5 for the free atoms' tabulated potentials", "run_in": "PBEsol-1/2", "in_general": "Ferreira, Marques and Teles's method (2008) adds to PBEsol the change in an atom's potential on losing half an electron, cut off to give the widest gap. It is self-consistent, without spin–orbit coupling. Against Tran and Blaha's measured gaps (2017), ours average 0.3 eV too wide for 32 semiconductors (at worst 1.0), and too narrow for five wide-gap oxides (0.5), seven wide-gap halides (1.0), and copper(I) oxide and halides (0.9). Quantum ESPRESSO's atomic code gives that change in the potential, and VASP the levels. Our own scripts trim the change, add it to the PAW data, choose the shells and radii, and find the band edges.", "caveats": ["The compounds of copper(I) that we compared with measurement have much Cu d at the top too. On average the gaps of three halides and an oxide came out 0.9 eV too narrow, and those of six chalcopyrites with S, Se or Te 0.3 eV.", "Its base functional and its rule for d shells were kept here partly because the alternatives overshot measured gaps further, and this crystal may have been among those compared."]}, "notes": ["In plain PBEsol, the valence top's projection on the atoms' orbitals is 59% Cu d and 38% Se p. Half an electron was taken from each of Cu 3d and Se 4p."], "values": {"band_gap_in_PBEsol-1/2_in_eV": 2.66, "excess_of_the_least_direct_gap_over_the_band_gap_in_PBEsol-1/2_in_eV": 0}, "structure": {"origin_choice": 2, "cell": {"a": 4.221, "c": 9.17}, "sites": [["Ba", "2c", 0.25, 0.25, 0.3288], ["Cu", "2a", 0.75, 0.25, 0], ["Se", "2c", 0.25, 0.25, 0.8483], ["F", "2b", 0.75, 0.25, 0.5]], "relaxed_in": "r²SCAN", "starting_structure": "a calculated one from the Materials Project"}, "notes_on_the_results": {"notes": ["Band gap in PBEsol-1/2, by VASP, on the structure that r²SCAN gave: 2.66 eV, direct, at Γ.", "The radii were scanned on a coarser k-mesh, where plain PBEsol gives a gap of 1.36 eV. Each shell was scanned with the other kept shells corrected. With Cu 3d's potential cut off at 0.84, 0.98 and 1.14 Å, the gap is 2.60, 2.65 and 2.60 eV, against 1.88 without it, so 0.98 Å was taken. With Se 4p's potential cut off at 1.65, 1.94 and 2.26 Å, the gap is 2.55, 2.65 and 2.55 eV, against 1.80 without it, so 1.94 Å was taken.", "With the correction, the projection is 62% Cu d and 36% Se p at the valence top, and 34% Cu s, 22% Se s and 11% Ba d at the conduction bottom. Only 37% of the bottom projects on the atoms' orbitals, so much of it lies outside their spheres, which those shares don't show. The compounds of copper(I) that we compared with measurement have much Cu d at the top too. On average the gaps of three halides and an oxide came out 0.9 eV too narrow, and those of six chalcopyrites with S, Se or Te 0.3 eV.", "Band gap in r²SCAN itself, by our DFT code in the ground state: 1.73 eV, direct, at Γ."]}, "run_times": {"this_calculation": ["VASP, PBEsol-1/2 ground state and band-edge search, with the coarser runs that choose the correction (8 atoms, 64 k-points): 3.0 min on 16 vCPUs (AMD EPYC)."]}}